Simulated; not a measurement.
{"formula": "La5Ru2Sn", "space_group": "I4/mcm", "property": "optical response and colour of a metal", "method": {"name": "r²SCAN", "program": "dft", "known_error": "In our tests on 21 metals, its reflectance near 633 nm missed the measured one by 4 percentage points in the median, but by 19 to 28 in copper, TiN and AuAl₂, and in an earlier test by 38 in VN."}, "notes": ["The spectrum is that of independent particles, without local fields or spin–orbit coupling. The free electrons' damping isn't calculated, but taken as 0.1 eV. The transitions between bands are smeared by 0.1 eV, and their lifetimes, which would smooth peaks and dips, are left out.", "A reflectance is a flat surface's at normal incidence, and the colour is that of its mirror reflection in daylight. They and ε are means over polarisations. The film is free-standing and has that mean ε, and the sunlight is AM1.5G. The sphere is far smaller than the wavelength, and a value for a range is a mean over photon energy.", "r²SCAN misplaces the f levels of La, so the transitions from or to them are unreliable.", "The lowest plasmon is taken as the first energy at which ε₁ rises through zero with an ε₂ under 2, or under 5 if that zero is sharp. The strongest peak of energy loss can lie far higher. Over 8 eV ε₁ often grazes zero, so the plasmon can be many eV wide, and another zero could have counted. Its energy hasn't been tested against measurement."], "structure": {"cell": {"a": 8.04, "c": 14.301}, "sites": [["La", "4c", 0, 0, 0], ["La", "16l", 0.162, 0.662, 0.1305], ["Ru", "8h", 0.3509, 0.8509, 0], ["Sn", "4a", 0, 0, 0.25]], "relaxed_in": "r²SCAN", "starting_structure": "a calculated one from the Alexandria database"}, "values": {"unscreened_plasma_energy_of_free_electrons_eV": 2.26, "least_unscreened_plasma_energy_over_polarisations_eV": 2.02, "polarisation_of_plasmon_and_onset": "across c", "lowest_plasmon_eV": 11.41, "interband_onset_eV": null, "reflectance_percent": {"450 nm": 56, "550 nm": 58, "633 nm": 58, "650 nm": 58}, "permittivity_at_633_nm": {"ε1": -0.27, "ε2": 25}, "interband_ε2": {"0.5 eV": 64, "0.75 eV": 35, "1 eV": 33, "1.25 eV": 34, "1.5 eV": 31, "2 eV": 25, "3 eV": 16, "5 eV": 6.0}, "plasmonic_quality_−ε1/ε2_at_633_nm": 0.01, "colour_CIELAB": {"L*": 81, "a*": -1, "b*": 1, "C*": 2}, "sunlight_absorbed_by_an_opaque_piece_percent": 41, "daylight_through_a_10_nm_film_percent": 19, "width_of_hyperbolic_range_eV": 0.0, "absorption_of_a_small_sphere_in_water_um2_per_um3": {"400 to 700 nm": 13, "700 to 1350 nm": 4.1}, "mean_interband_ε2_from_800_to_2500_nm": 36}, "ground_state": {"method": "r²SCAN", "program": "dft", "energy_above_hull_meV_per_atom": 30, "magnetic_order": "none"}, "notes_on_the_results": {"notes": ["The free electrons' plasma energy is 2.26 eV (2.4 across c and 2.0 along c). The plasmon is given for light polarised across c, where the crystal conducts best. That polarisation's ε₁ first rises through zero at 0.86 eV, but with an ε₂ of 35 that is too damped to count as a plasmon. The lowest zero that is sharp, or has little loss, is the plasmon at 11.41 eV.", "For light polarised across c, the ε₂ of the transitions between bands is already over 1 at 0.3 eV, the lowest energy that is looked at, so no onset is given. A clear window, in which it stays under 1 just above the plasmon, is looked for only where the plasmon lies under 5 eV.", "At 633 nm, by axis, ε is −2.4 + 24i across c and 4.1 + 27i along c. Depending on the polarisation, it reflects 58% across c and 56% along c, a contrast of 2 points.", "The absorption of a small sphere of it in water has no strong, clear peak between 0.5 and 5 eV, but rises to 90 μm² per μm³ by 5 eV. The sphere's plasmon needs ε₁ near −3.5 and a small ε₂.", "From 1.26 eV to 2.29 eV, ε₁ is negative for one polarisation and positive for another, and that is the widest of several such stretches. But to count as hyperbolic it has to be larger in size than ε₂ in both, and no such range is 0.05 eV wide. Within that stretch it comes nearest at 2.09 eV, where ε is −3.5 + 23i across c and 3.8 + 26i along c."]}, "run_times": {"this_property": ["r²SCAN single point with independent-particle optics (16 atoms, 147 k-points, 369 bands, k·p interpolation between the k-points): 5.2 min on 4 vCPUs (AMD EPYC)."]}}